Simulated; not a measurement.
{"material": "amorphous SiO₂/largely crystalline HfO₂ with an oxide layer of 75% Tc and 25% Na", "family": "dipole layers between amorphous silica and largely crystalline hafnia", "design": {"dopant": "Na", "codopant": "Tc", "share": 75}, "added_cations_1e14_per_cm2": {"Na": 1.81, "Tc": 5.44}, "method": "Learned potentials made this structure. NEP89 quenched the two films, and PET-MAD relaxed them, and then, with every mass set to 25 u, melted the middle of the stack at 5000 K, held it at 3200 K for 4.5 ps, cooled it to 1400 K in 9 ps and then to 100 K, and relaxed it. r²SCAN at 500 eV (PAW, Γ point, dipole correction) then relaxed it for up to 12 steps, towards 0.12 eV/Å. Atoms tagged 0 stayed where the potentials put them, and those tagged 2 moved as one body. The undoped stacks' and crystalline oxides' values were calculated beforehand in the DFT code, with the same PAW files. A threshold shift is the vacuum step of a blank, which is the same stack with a layer of HfO₂, less this stack's. In trials with Tc alone, no chain of bonds joined the silica to the hafnia in 8 of 11 cells. The shift of such a cell is that of two separate faces with the oxide between them, and not of a bonded gate stack.", "check_against_measurements": "This method missed its check: for six elements, differences between mean shifts were 0.32 V off, where 0.25 was allowed and predicting no change gives 0.44. That supports a large change's direction, and not its size. The other quantities are unchecked. No measured shift was compared for Na. No measured shift was compared for Tc.", "limits": "There is no silicon channel, gate metal or fixed charge, and the layer was put at the interface by hand. The potentials have no explicit long-range electrostatics. PET-MAD's energies favour large dipoles more than r²SCAN's do, so it probably exaggerates differences between layers. The slab's free faces can set its gap. The melt's height is fixed by an assumed volume for each oxide, which the added thickness mostly repeats.", "note": "This is one small glass. Its step scatters from glass to glass by 0.6 to 1.2 V, depending on the layer, so only the mean of many is a prediction. A state's shares are as the DFT code divides it among the atoms, and another division would give other shares.", "zero_of_the_shifts": "The blank only adds HfO₂ to HfO₂, which should shift nothing, yet its vacuum step lies 0.26 ± 0.05 V from that of the stack with no layer, for an unknown cause. So the zero of these shifts is unsure by about that much, and those from the blank were mostly more negative than the measured ones.", "r2SCAN": {"vacuum_step_hafnia_less_silica_eV": 0.342, "slab_gap_eV": 0.581, "highest_filled_state_shares": {"Si": 0.0, "O": 0.95, "Hf": 0.05, "Tc": 0.0, "Na": 0.0}, "lowest_empty_state_shares": {"Si": 0.01, "O": 0.5, "Hf": 0.0, "Tc": 0.49, "Na": 0.0}, "threshold_shift_V": -2.317, "largest_force_left_eV_per_angstrom": 0.27, "dopants": {"Na": {"effective_coordination_number": 4.46, "oxygen_bond_angstrom": 2.372, "share_of_its_oxygens_on_Si": 0.33, "share_of_its_oxygens_on_Hf": 0.11}, "Tc": {"effective_coordination_number": 4.06, "oxygen_bond_angstrom": 1.733, "share_of_its_oxygens_on_Si": 0.12, "share_of_its_oxygens_on_Hf": 0.29}}, "Si_O_Si_bridges": 45, "oxygens_on_one_Si": 5, "O_O_bonds": 0}, "structure_from_the_learned_potentials": {"cell_angstrom": [10.5, 10.5, 31.0], "elements": "Si Si O O O Si O Si Si O O Si O O Si O O O O O O Si O O Si Si Si Si O O O Si O O O O Si O Si O O O O O Si O O O Si O O Si O Si O O Si O O O Si O Si O O O O O Si O Si O O O O Hf O Hf O Hf O O Hf O Hf Hf O O Hf O O O Hf O Hf O Hf O O O Hf O Hf O Hf Hf O Hf O O O O O O O O O O O O Hf O O O O Hf Hf O O Hf O O O Hf Hf Hf O Hf O O Hf O O O O O O O Tc O O O Tc O Na O O O Na O O O O Tc O O O Tc O O Tc Tc O O", "tags": "011011000100011110110110101111011001110111111100100100111010000011000100212111112222122221121212211111221112212111212121221212121222212221112211111111111111111111111111111111", "positions_angstrom": [[5.265, 9.789, 6.073], [7.548, 5.773, 9.093], [1.58, 5.737, 13.559], [4.364, 3.748, 6.478], [8.618, 5.334, 10.258], [1.984, 5.45, 12.042], [2.082, 4.79, 7.129], [4.171, 7.804, 8.086], [0.012, 1.104, 6.8], [3.04, 9.43, 11.778], [4.382, 6.175, 7.806], [0.307, 8.926, 5.808], [2.952, 1.602, 7.283], [10.108, 10.399, 10.287], [10.345, 8.811, 10.555], [7.474, 3.324, 12.428], [6.195, 5.617, 12.376], [5.263, 8.869, 7.451], [9.8, 3.182, 10.977], [10.109, 9.044, 12.204], [6.665, 4.502, 8.599], [2.809, 8.127, 10.823], [1.797, 2.942, 9.006], [0.81, 10.486, 5.912], [10.143, 0.204, 11.888], [8.231, 9.89, 6.045], [0.724, 5.76, 14.93], [6.766, 6.88, 11.586], [8.982, 1.177, 17.431], [1.116, 0.776, 12.233], [0.596, 0.721, 8.298], [6.011, 4.001, 12.254], [8.88, 1.142, 12.227], [3.448, 6.298, 5.437], [4.139, 8.991, 5.147], [1.578, 5.677, 18.244], [2.595, 0.493, 11.568], [7.521, 2.299, 10.023], [2.056, 1.378, 8.616], [1.308, 8.24, 10.212], [9.282, 8.027, 9.656], [1.033, 4.449, 15.867], [6.577, 6.763, 9.988], [4.957, 3.49, 13.342], [10.075, 4.583, 10.208], [2.763, 4.039, 12.004], [1.498, 8.148, 5.017], [10.365, 4.466, 8.605], [8.402, 2.471, 11.407], [6.758, 9.815, 5.387], [2.825, 8.132, 7.228], [6.252, 3.166, 9.451], [8.307, 6.558, 7.898], [2.994, 7.885, 5.62], [3.924, 8.114, 9.644], [2.675, 0.675, 9.933], [3.415, 2.994, 13.088], [8.932, 0.849, 6.437], [9.448, 4.325, 18.394], [9.318, 9.075, 5.119], [3.603, 5.219, 6.698], [0.397, 2.699, 6.69], [4.455, 2.186, 7.085], [5.073, 0.924, 6.248], [5.453, 3.667, 10.764], [0.716, 5.395, 11.008], [5.297, 2.321, 8.484], [10.45, 8.149, 7.227], [1.056, 3.74, 7.798], [2.931, 6.704, 11.584], [9.045, 8.014, 8.056], [8.076, 9.159, 7.478], [2.056, 5.695, 25.923], [3.821, 9.92, 20.331], [9.052, 5.695, 25.919], [8.925, 8.647, 20.616], [7.284, 9.899, 20.453], [3.776, 5.986, 21.787], [9.074, 7.157, 22.088], [7.312, 0.789, 21.867], [9.045, 2.885, 25.979], [2.051, 0.444, 25.929], [0.303, 1.736, 25.557], [0.307, 0.483, 23.973], [9.029, 3.302, 20.616], [9.059, 9.574, 24.459], [9.057, 0.446, 25.931], [0.302, 3.209, 24.171], [3.804, 6.984, 25.555], [5.565, 1.882, 22.103], [5.53, 7.103, 22.109], [5.554, 8.134, 25.982], [7.278, 6.004, 21.83], [5.55, 0.444, 25.915], [2.207, 8.704, 20.515], [7.312, 0.477, 23.973], [2.055, 4.322, 24.452], [0.29, 2.13, 20.279], [2.049, 4.58, 22.301], [0.309, 9.651, 20.402], [5.564, 3.328, 20.634], [5.514, 9.839, 22.314], [9.049, 4.32, 24.453], [7.29, 5.731, 23.973], [0.246, 5.97, 21.905], [3.818, 0.764, 21.848], [9.72, 6.093, 14.698], [5.547, 4.324, 24.456], [2.056, 2.886, 25.98], [9.058, 9.861, 22.305], [2.054, 8.137, 25.981], [10.297, 7.032, 19.928], [2.099, 9.839, 22.27], [7.309, 4.627, 20.385], [7.308, 8.455, 24.17], [3.779, 4.618, 20.341], [5.549, 5.692, 25.934], [2.037, 1.86, 22.084], [3.792, 0.475, 23.968], [9.069, 4.565, 22.284], [5.555, 9.566, 24.452], [5.547, 2.885, 25.98], [1.9, 7.136, 21.807], [3.805, 8.451, 24.162], [7.094, 9.933, 16.277], [3.799, 1.735, 25.549], [2.086, 3.275, 20.613], [3.801, 3.199, 24.154], [5.528, 4.592, 22.286], [7.303, 6.984, 25.557], [0.307, 8.455, 24.16], [0.308, 5.732, 23.968], [7.297, 3.205, 24.16], [0.302, 0.7, 21.804], [0.307, 6.988, 25.551], [2.056, 9.572, 24.454], [3.808, 5.728, 23.971], [5.551, 8.578, 20.654], [9.08, 1.873, 22.098], [9.805, 6.746, 17.354], [7.3, 1.738, 25.551], [9.059, 8.134, 25.983], [3.56, 4.589, 16.625], [0.934, 1.673, 16.158], [8.656, 8.929, 18.395], [0.365, 4.646, 20.389], [2.622, 2.981, 14.462], [1.919, 3.176, 18.15], [9.697, 1.308, 15.914], [2.0, 8.522, 18.313], [3.542, 1.54, 12.338], [3.842, 7.426, 20.295], [7.191, 8.742, 17.462], [7.266, 7.266, 16.631], [8.522, 4.823, 16.006], [7.319, 8.077, 12.336], [5.775, 8.84, 18.468], [3.586, 1.969, 16.56], [8.823, 8.099, 14.047], [5.507, 3.329, 18.419], [4.05, 7.85, 16.51], [9.583, 10.356, 15.017], [1.473, 7.065, 15.757], [2.439, 8.282, 16.635], [2.261, 9.739, 15.836], [7.334, 2.166, 20.302], [5.375, 6.06, 18.182], [2.27, 3.0, 16.449], [6.306, 4.59, 16.073], [8.977, 2.602, 15.085], [5.175, 4.636, 17.335], [10.434, 5.783, 18.586], [3.804, 2.154, 20.316], [7.268, 7.403, 20.318]]}, "structure_after_r2SCAN": {"cell_angstrom": [10.5, 10.5, 31.0], "elements": "Si Si O O O Si O Si Si O O Si O O Si O O O O O O Si O O Si Si Si Si O O O Si O O O O Si O Si O O O O O Si O O O Si O O Si O Si O O Si O O O Si O Si O O O O O Si O Si O O O O Hf O Hf O Hf O O Hf O Hf Hf O O Hf O O O Hf O Hf O Hf O O O Hf O Hf O Hf Hf O Hf O O O O O O O O O O O O Hf O O O O Hf Hf O O Hf O O O Hf Hf Hf O Hf O O Hf O O O O O O O Tc O O O Tc O Na O O O Na O O O O Tc O O O Tc O O Tc Tc O O", "tags": "011011000100011110110110101111011001110111111100100100111010000011000100212111112222122221121212211111221112212111212121221212121222212221112211111111111111111111111111111111", "positions_angstrom": [[5.265, 9.789, 6.073], [7.527, 5.786, 9.084], [1.482, 5.869, 13.418], [4.364, 3.748, 6.478], [8.588, 5.359, 10.246], [1.958, 5.534, 11.937], [2.082, 4.79, 7.129], [4.171, 7.804, 8.086], [0.012, 1.104, 6.8], [3.052, 9.481, 11.787], [4.382, 6.175, 7.806], [0.307, 8.926, 5.808], [2.952, 1.602, 7.283], [10.01, 10.451, 10.268], [10.305, 8.871, 10.554], [7.425, 3.384, 12.435], [6.163, 5.684, 12.331], [5.263, 8.869, 7.451], [9.778, 3.245, 11.0], [10.073, 9.112, 12.198], [6.665, 4.502, 8.599], [2.797, 8.209, 10.802], [1.798, 2.94, 9.002], [0.81, 10.486, 5.912], [10.108, 0.261, 11.867], [8.231, 9.89, 6.045], [0.373, 5.839, 14.588], [6.68, 6.96, 11.532], [9.034, 1.18, 17.618], [1.096, 0.817, 12.169], [0.596, 0.721, 8.298], [5.965, 4.067, 12.241], [8.877, 1.218, 12.263], [3.448, 6.298, 5.437], [4.139, 8.991, 5.147], [0.896, 5.918, 17.815], [2.589, 0.533, 11.553], [7.506, 2.324, 10.05], [2.056, 1.378, 8.616], [1.292, 8.359, 10.21], [9.284, 8.04, 9.652], [0.674, 4.544, 15.543], [6.536, 6.788, 9.933], [4.872, 3.585, 13.305], [10.045, 4.625, 10.194], [2.737, 4.128, 11.886], [1.498, 8.148, 5.017], [10.365, 4.466, 8.605], [8.378, 2.535, 11.434], [6.758, 9.815, 5.387], [2.825, 8.132, 7.228], [6.24, 3.179, 9.457], [8.307, 6.558, 7.898], [2.994, 7.885, 5.62], [3.912, 8.184, 9.621], [2.681, 0.669, 9.916], [3.345, 3.083, 12.989], [8.932, 0.849, 6.437], [8.872, 4.414, 18.104], [9.318, 9.075, 5.119], [3.603, 5.219, 6.698], [0.397, 2.699, 6.69], [4.455, 2.186, 7.085], [5.073, 0.924, 6.248], [5.427, 3.704, 10.749], [0.697, 5.485, 10.905], [5.297, 2.321, 8.484], [10.45, 8.149, 7.227], [1.056, 3.74, 7.798], [2.93, 6.767, 11.506], [9.045, 8.014, 8.056], [8.076, 9.159, 7.478], [1.48, 5.967, 25.566], [3.249, 10.193, 19.962], [8.476, 5.967, 25.563], [8.341, 8.905, 20.258], [6.714, 10.167, 20.059], [3.194, 6.26, 21.421], [8.507, 7.43, 21.726], [6.742, 1.039, 21.509], [8.469, 3.158, 25.622], [1.475, 0.716, 25.572], [-0.273, 2.008, 25.2], [-0.269, 0.755, 23.617], [8.456, 3.551, 20.274], [8.483, 9.846, 24.103], [8.481, 0.718, 25.574], [-0.274, 3.481, 23.814], [3.228, 7.257, 25.199], [4.998, 2.151, 21.768], [4.942, 7.378, 21.743], [4.978, 8.407, 25.626], [6.697, 6.273, 21.485], [4.974, 0.716, 25.559], [1.643, 8.983, 20.166], [6.736, 0.75, 23.616], [1.479, 4.594, 24.095], [-0.25, 2.386, 19.944], [1.478, 4.858, 21.947], [-0.264, 9.885, 20.032], [5.0, 3.587, 20.319], [4.952, 10.105, 21.94], [8.473, 4.592, 24.097], [6.714, 6.003, 23.616], [-0.344, 6.231, 21.561], [3.258, 1.026, 21.498], [9.388, 6.0, 14.156], [4.971, 4.596, 24.099], [1.48, 3.159, 25.623], [8.478, 10.123, 21.935], [1.478, 8.409, 25.625], [9.632, 7.241, 19.49], [1.531, 10.096, 21.903], [6.743, 4.894, 20.041], [6.732, 8.727, 23.814], [3.215, 4.892, 19.974], [4.973, 5.965, 25.577], [1.473, 2.116, 21.759], [3.216, 0.748, 23.611], [8.504, 4.833, 21.926], [4.979, 9.838, 24.096], [4.971, 3.157, 25.623], [1.298, 7.396, 21.4], [3.229, 8.723, 23.806], [6.639, 10.823, 16.339], [3.223, 2.007, 25.192], [1.519, 3.535, 20.316], [3.225, 3.471, 23.798], [4.949, 4.871, 21.928], [6.727, 7.256, 25.201], [-0.269, 8.727, 23.804], [-0.268, 6.004, 23.612], [6.721, 3.477, 23.804], [-0.267, 0.95, 21.452], [-0.269, 7.26, 25.194], [1.48, 9.845, 24.097], [3.232, 6.0, 23.615], [4.975, 8.838, 20.29], [8.518, 2.126, 21.738], [9.007, 6.757, 16.926], [6.724, 2.01, 25.195], [8.483, 8.407, 25.626], [3.165, 4.807, 16.325], [0.609, 1.795, 15.828], [8.071, 9.1, 18.017], [-0.197, 4.914, 20.022], [2.431, 3.073, 14.287], [1.42, 3.405, 17.844], [9.38, 1.284, 15.989], [1.429, 8.766, 17.912], [3.52, 1.62, 12.274], [3.268, 7.694, 19.917], [6.629, 9.291, 17.067], [6.662, 8.133, 15.818], [8.19, 4.786, 15.598], [7.169, 8.219, 12.224], [5.206, 9.11, 18.043], [3.241, 2.202, 16.507], [8.467, 8.124, 14.105], [5.082, 3.61, 18.081], [3.447, 7.82, 16.196], [9.246, 10.276, 15.198], [0.796, 7.252, 15.456], [1.891, 8.419, 16.275], [1.867, 9.844, 15.396], [6.759, 2.425, 19.961], [5.03, 6.35, 17.822], [1.898, 3.164, 16.21], [5.948, 4.839, 15.749], [8.442, 2.485, 15.259], [4.806, 4.917, 17.002], [9.763, 5.954, 18.215], [3.241, 2.427, 19.976], [6.686, 7.668, 19.976]]}, "run_times": ["melt and quench of 2 cells with the learned potential PET-MAD, 64 runs (174 atoms): 2,402 to 5,936 s each on 4 vCPUs (AMD EPYC, Intel Xeon).", "r²SCAN relaxation, 128 runs (174 atoms): 200 to 1,229 s each on 16 vCPUs (AMD EPYC, Intel Xeon).", "HSE06 single point, 3 runs (174 atoms): 1,116 to 1,695 s each on 16 vCPUs (Intel Xeon)."]}